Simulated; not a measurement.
{"material": "amorphous Ge₃₀Sb₁₇S₂₈Se₂₅", "family": "selector and phase-change alloys", "design": {"base": "Se", "second": "Ge", "second_percent": 30, "third": "Sb", "third_percent": 17, "fourth": "S", "fourth_percent": 28}, "nominal_atomic_percent": {"Ge": 30.0, "S": 28.0, "Sb": 17.0, "Se": 25.0}, "method": "A learned potential (a NEP) cooled 6 melts of about 100 atoms (starting temperature 1200 K) at 0.7 K/ps, under 0.3 GPa, and another, PET-MAD, annealed them. r²SCAN+rVV10 then relaxed each glass's atoms and volume at 0 K. The melts were cooled under a load, which was chosen to bring six trial glasses near their measured densities. So fast a quench leaves more disorder than a real glass has, and the composition may really crystallise or unmix. VASP then calculated the cells in r²SCAN+rVV10 at one k-point, without spin. A cell counts as relaxed if no force is over 0.15 eV/Å. A learned potential proposes how the ions follow a strain or a field, and directions in which it slides are pinned. That can leave one cell's modulus a fifth too high. The moduli are Voigt's averages, an upper bound. Neighbours are counted within 0.4 Å of the sum of their covalent radii but not across four-membered rings, and their means are over the atoms. The mean bond length averages each kind of bond's median. The formation energy is from the elements' crystals and molecules, whose runs had their own cutoff and k-meshes, with no correction. The electrons' responses are plain r²SCAN's. The spectrum is of independent electrons on a finer mesh, with the empty bands raised by HSE06's shift. Tauc's line is fitted where α is 100,000 to 400,000 per cm. The index is at 1550 nm, from that spectrum alone. The index leaves out the defects' absorption, below the Tauc gap or under 0.25 eV in r²SCAN. A nearly gapless cell's index can be a fifth from the others'.", "check_against_measurements": {"summary": "Against measurements on chalcogenide films and glasses, this method's mean error, and its root-mean-square error in a change, were: density 3% low and 4% (32 cases, and 1 with no value); Young's modulus 14% low and 20% (32 cases); index 7% high and 11% (18 cases); dielectric constant κ 4% high and 24% (8 cases, and 2 with no value); Tauc gap 22% low and 29% (27 cases). Over amorphous materials of all sorts, they were 1% high and 2% for 50 bond lengths, and 1% high and 13% for 53 coordination numbers. Between like materials the Tauc gap did no better than predicting no change. There were too few cases to judge dielectric constant κ. No formation energy or thermal conductivity was compared.", "properties": {"density": {"bar": "met", "least_change_taken_as_resolved": "10%"}, "Young's modulus": {"bar": "missed, with an error in a change of 20%, against a bar of 13% and 44% for predicting no change", "least_change_taken_as_resolved": "22%"}, "refractive index": {"bar": "missed, with an error in a change of 11%, against a bar of 3.5% and 22% for predicting no change", "least_change_taken_as_resolved": "13%"}, "mean bond length": {"bar": "missed, with an error in a change of 2.7% among films, against a bar of 2% and 22% for predicting no change", "least_change_taken_as_resolved": "4%"}, "mean coordination number": {"bar": "missed, with an error in a change of 13% (15% among films), against a bar of 10% and 69% for predicting no change", "least_change_taken_as_resolved": "17%"}}, "failed": {"Tauc gap, between like materials": "an error in a change of 29%, against a bar of 9% and 24% for predicting no change"}}, "remarks": ["Tauc's line is fitted to the cells' mean r²SCAN spectrum of independent electrons, raised by that much, where α is 100,000 to 400,000 cm⁻¹."], "density_g_per_cm3": {"mean": 4.302, "standard_error": 0.019, "cells": 6}, "youngs_modulus_gpa": {"mean": 23.792, "standard_error": 0.354, "cells": 6}, "refractive_index": {"mean": 3.096, "standard_error": 0.034, "cells": 4}, "static_dielectric_constant": {"mean": 17.219, "standard_error": 0.883, "cells": 4}, "tauc_gap_ev": {"mean": 1.176, "standard_error": 0.043, "cells": 4}, "mean_coordination": {"mean": 2.797, "standard_error": 0.014, "cells": 6}, "mean_bond_length_angstrom": {"mean": 2.451, "standard_error": 0.005, "cells": 6}, "formation_energy_ev_per_atom": {"mean": -0.166, "standard_error": 0.002, "cells": 6}, "reuss_lower_bound_on_youngs_modulus_gpa": 21.054, "neighbours": {"Ge": {"Ge": {"number": 0.444, "median_distance_angstrom": 2.514}, "S": {"number": 1.489, "median_distance_angstrom": 2.265}, "Sb": {"number": 0.372, "median_distance_angstrom": 2.737}, "Se": {"number": 1.328, "median_distance_angstrom": 2.412}}, "S": {"Ge": {"number": 1.595, "median_distance_angstrom": 2.265}, "Sb": {"number": 0.589, "median_distance_angstrom": 2.501}}, "Sb": {"Ge": {"number": 0.657, "median_distance_angstrom": 2.737}, "S": {"number": 0.971, "median_distance_angstrom": 2.501}, "Sb": {"number": 0.529, "median_distance_angstrom": 2.909}, "Se": {"number": 0.971, "median_distance_angstrom": 2.656}}, "Se": {"Ge": {"number": 1.593, "median_distance_angstrom": 2.412}, "Sb": {"number": 0.66, "median_distance_angstrom": 2.656}}}, "spectrum": {"note": "Near and below the gap it includes the defect states that so fast a quench leaves.", "photon_energy_ev": [0.2, 0.7, 1.2, 1.7, 2.2, 2.7, 3.2, 3.7, 4.2], "epsilon_2": [0.0, 0.0, 0.834, 2.875, 4.968, 7.063, 8.677, 9.464, 9.963]}, "notes_on_the_results": {"remarks": ["HSE06's highest filled and lowest empty levels at Γ, which may be a defect's, lie 1.15, 1.23, 1.03, 0.98 eV apart in the cells. It puts the six levels on each side of the gap 0.40 eV further apart, on average, than r²SCAN does.", "The cells' own indices are 3.134, 3.166, 3.018, 3.064, and those cells' mean density is 4.300 g/cm³."]}, "run_times": ["melt and quench on a learned NEP in LAMMPS, and an anneal on PET-MAD-S 1.6, 6 runs (96 to 104 atoms): 1,085 to 1,301 s each on 4 vCPUs (AMD EPYC).", "r²SCAN+rVV10 relaxation in VASP, 6 runs (96 to 104 atoms): 708 to 1,517 s each on 16 vCPUs (AMD EPYC, Intel Xeon).", "r²SCAN response to a field in VASP, 4 runs (96 to 104 atoms): 1,126 to 3,085 s each on 16 vCPUs (AMD EPYC, Intel Xeon).", "r²SCAN+rVV10 force constants in VASP, 4 runs (96 to 104 atoms): 558 to 1,362 s each on 16 vCPUs (AMD EPYC, Intel Xeon).", "r²SCAN+rVV10 elastic constants in VASP, 6 runs (96 to 104 atoms): 685 to 1,375 s each on 16 vCPUs (AMD EPYC, Intel Xeon).", "HSE06 levels in VASP, 4 runs (96 to 104 atoms): 151 to 314 s each on 16 vCPUs (AMD EPYC, Intel Xeon).", "r²SCAN optical spectrum in VASP, 4 runs (96 to 104 atoms): 531 to 1,177 s each on 16 vCPUs (AMD EPYC)."]}